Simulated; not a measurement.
{"formula": "C15H22O", "space_group": "P2_1", "property": "relaxed structure and formation energy", "method": {"name": "r²SCAN+rVV10", "program": "dft", "known_error": "On molecular and organic crystals with hydrogen in our tests, none with a Hubbard U, it put 14 formation energies 0.1 eV per atom below their measured enthalpies, and made volumes 5% too small, on average. Its competing phases and elements may have used any of our builds. Put on one zero, their energies agreed within 0.13 meV per atom in nine of ten, but about one magnetic run in fifty ended in another state."}, "notes": ["A learned potential took the relaxation's first steps, and DFT finished it. No distortion of lower symmetry was looked for, except any that an order of spins or orbitals brings, so the crystal may be unstable against one.", "The hull is built from a list of measured and predicted phases of these elements, in the same method. Most of those were relaxed by a learned potential and then loosely by DFT, which in a few left the potential's cell as it was.", "The formation energy leaves out zero-point energy, which matters with so much hydrogen.", "The cohesive energy is relative to free atoms, and not to free molecules.", "An organic compound can lie far above the hull and still keep, since its bonds change only over high barriers.", "The groups are judged by their atoms' distances, and leave out bonds to metals.", "A label such as C1 counts that element's sites, in the structure's order.", "The formation energy is relative to graphite, H₂ molecules and O₂ molecules.", "Our list of phases has no other structure of this formula, so none was compared.", "In a crystal of molecules, the gap in r²SCAN+rVV10 was typically 35 to 45% narrower than by G₀W₀ in our tests."], "values": {"formation_energy_eV_per_atom": -0.142, "energy_above_hull_meV_per_atom": 111, "cohesive_energy_eV_per_atom": 4.61, "band_gap_eV": 3.46, "gap_is_direct": false, "least_direct_gap_eV": 3.48, "density_g_per_cm3": 1.2, "volume_Å3_per_atom": 7.98, "magnetic_order": "none", "covalent_groups_of_non_metals_per_formula_unit": {"C15H22O": 1}, "dimensions_of_bonding": 0, "is_polar": true, "nearest_neighbours_Å": {"C–H": 1.08, "C–O": 1.23, "C–C": 1.33}, "neighbours": {"C1": "2 H at 1.08 Å (117° apart) and 1 C at 1.33 Å", "C2, C6, C8 and C11": "2 H at 1.09 to 1.10 Å (107° apart) and 2 C at 1.50 to 1.54 Å (C–C–C 111 to 115°)", "C3": "1 H at 1.09 Å and 2 C at 1.35 and 1.45 Å (C–C–C 123°)", "C4": "1 O at 1.23 Å and 2 C at 1.45 and 1.50 Å", "C5": "3 C (1 at 1.33, 1 at 1.50 and 1 at 1.51 Å)", "C7": "3 C (1 at 1.35, 1 at 1.50 and 1 at 1.52 Å)", "C9 and C10": "1 H at 1.10 Å and 3 C at 1.51 to 1.55 Å", "C12": "4 C (1 at 1.52, 2 at 1.54 and 1 at 1.55 Å)", "C13, C14 and C15": "3 H at 1.09 to 1.10 Å and 1 C at 1.50 to 1.54 Å", "H1, H2, H3, H4, H5, H6, H7, H8, H9, H10, H11, H12, H13, H14, H15, H16, H17, H18, H19, H20, H21 and H22": "1 C at 1.08 to 1.10 Å", "O": "1 C at 1.23 Å"}, "lowest_mixture_of_other_formulas": [{"formula": "CH4", "space_group": "I-43m", "share_of_atoms": 0.658, "formation_energy_eV_per_atom": -0.258, "structure_is_from": "the Materials Project"}, {"formula": "C", "share_of_atoms": 0.263}, {"formula": "H2O", "space_group": "R-3", "share_of_atoms": 0.079, "formation_energy_eV_per_atom": -1.067, "structure_is_from": "the Materials Project"}], "energy_above_that_mixture_meV_per_atom": 111}, "structure": {"cell": {"a": 5.714, "b": 9.363, "c": 11.422, "beta": 96.78}, "sites": [["C", "2a", 0.0187, 0, 0.3812], ["C", "2a", 0.1409, 0.9029, 0.6212], ["C", "2a", 0.1616, 0.0031, 0.9291], ["C", "2a", 0.1787, 0.1246, 0.0088], ["C", "2a", 0.2123, 0.0533, 0.4426], ["C", "2a", 0.2322, 0.8712, 0.7499], ["C", "2a", 0.2508, 0.0026, 0.825], ["C", "2a", 0.286, 0.1521, 0.6471], ["C", "2a", 0.2882, 0.0177, 0.5704], ["C", "2a", 0.3195, 0.2682, 0.8463], ["C", "2a", 0.3393, 0.2431, 0.9794], ["C", "2a", 0.3743, 0.1305, 0.779], ["C", "2a", 0.3671, 0.1552, 0.3858], ["C", "2a", 0.3594, 0.5995, 0.2056], ["C", "2a", 0.4678, 0.3965, 0.8192], ["H", "2a", -0.0276, 0.0285, 0.2894], ["H", "2a", 0.0419, 0.4404, 0.3836], ["H", "2a", 0.0973, 0.4272, 0.5799], ["H", "2a", 0.0688, 0.9098, 0.9562], ["H", "2a", 0.1039, 0.1913, 0.6393], ["H", "2a", 0.1217, 0.7921, 0.7873], ["H", "2a", 0.1339, 0.2939, 0.8172], ["H", "2a", 0.1384, 0.8043, 0.5697], ["H", "2a", 0.2987, 0.3403, 0.026], ["H", "2a", 0.2656, 0.6793, 0.2522], ["H", "2a", 0.2876, 0.6015, 0.1128], ["H", "2a", 0.3118, 0.1628, 0.2913], ["H", "2a", 0.3194, 0.4946, 0.2399], ["H", "2a", 0.3596, 0.2624, 0.4237], ["H", "2a", 0.3926, 0.2359, 0.6132], ["H", "2a", 0.4012, 0.4925, 0.8586], ["H", "2a", 0.4085, 0.8238, 0.7528], ["H", "2a", 0.3478, 0.8833, 0.1449], ["H", "2a", 0.4625, 0.416, 0.7249], ["H", "2a", 0.4718, 0.9799, 0.5754], ["H", "2a", 0.4476, 0.6224, 0.5999], ["H", "2a", 0.5208, 0.2134, 0.0134], ["O", "2a", 0.0696, 0.1289, 0.0954]], "relaxed_in": "r²SCAN+rVV10", "before_relaxation": {"source": "a measured one from the Crystallography Open Database", "space_group": "P2_1", "cell": {"a": 5.903, "b": 9.495, "c": 11.63, "beta": 96.09}, "sites": [["C", "2a", 0.0362, 0, 0.393], ["C", "2a", 0.1493, 0.9047, 0.6295], ["C", "2a", 0.1626, 0.0044, 0.9312], ["C", "2a", 0.1782, 0.1236, 0.0106], ["C", "2a", 0.2193, 0.0531, 0.453], ["C", "2a", 0.2395, 0.874, 0.7557], ["C", "2a", 0.251, 0.0042, 0.8296], ["C", "2a", 0.2834, 0.1514, 0.6545], ["C", "2a", 0.2899, 0.0192, 0.579], ["C", "2a", 0.3083, 0.2667, 0.8492], ["C", "2a", 0.328, 0.2421, 0.9804], ["C", "2a", 0.3687, 0.1323, 0.7839], ["C", "2a", 0.3709, 0.1533, 0.397], ["C", "2a", 0.3711, 0.6054, 0.2018], ["C", "2a", 0.4436, 0.3973, 0.8221], ["H", "2a", 0.0002, 0.0252, 0.3141], ["H", "2a", 0.0117, 0.4352, 0.3744], ["H", "2a", 0.0593, 0.4366, 0.5712], ["H", "2a", 0.0854, 0.9222, 0.9525], ["H", "2a", 0.1245, 0.1862, 0.6486], ["H", "2a", 0.1389, 0.8041, 0.7878], ["H", "2a", 0.1445, 0.2877, 0.8242], ["H", "2a", 0.1554, 0.8176, 0.5831], ["H", "2a", 0.2843, 0.3291, 0.0194], ["H", "2a", 0.2944, 0.6793, 0.242], ["H", "2a", 0.3148, 0.6064, 0.1194], ["H", "2a", 0.3245, 0.1566, 0.3136], ["H", "2a", 0.3394, 0.5135, 0.2349], ["H", "2a", 0.3579, 0.2476, 0.43], ["H", "2a", 0.3769, 0.2253, 0.6223], ["H", "2a", 0.3807, 0.48, 0.8578], ["H", "2a", 0.3935, 0.8321, 0.7581], ["H", "2a", 0.3965, 0.8851, 0.1471], ["H", "2a", 0.4335, 0.4106, 0.7381], ["H", "2a", 0.4514, 0.9857, 0.5852], ["H", "2a", 0.4709, 0.6211, 0.5892], ["H", "2a", 0.4882, 0.2202, 0.0088], ["O", "2a", 0.0755, 0.1252, 0.097]]}}, "measured": ["Measured at 150 K: a = 5.903 Å, b = 9.495 Å, c = 11.630 Å and β = 96.09° (Sauer et al., Acta Crystallographica C, 2003; COD 2013375). The relaxed volume is 6.4% smaller. In the measured cell, the relaxed fractional coordinates put every atom but H within 0.17 Å of its measured place, and every H within 0.32 Å. A measured place of H is often rough, above all where it was found with X-rays, which hardly see H and put it too near the atom that it is bonded to."], "notes_on_the_results": {"notes": ["Its volume ends 6% smaller than in the measured structure from which it began. The calculation leaves out thermal and zero-point expansion.", "The strongest bonds, judged by their lengths, form separate C₁₅H₂₂O groups, and the shortest contact between those is H–H at 2.23 Å. Between atoms other than H it is C–C at 3.31 Å.", "No moments survive from a start with parallel spins.", "The band gap is indirect, from Γ to a point near k = (0.37, 0, 0.35). The least direct gap lies at a point near k = (0.37, 0, 0.35). Here k is in the reciprocal axes of the conventional cell."]}, "run_times": {"relaxation_and_ground_state": ["The learned potential PET-MAD, first guess at the structure, which DFT may not use (76 atoms): 48 s on 4 vCPUs (AMD EPYC).", "r²SCAN+rVV10 single point (76 atoms, 16 k-points, spin-polarised): 19 s on 16 vCPUs (Intel Xeon).", "r²SCAN+rVV10 relaxation, 2 runs (76 atoms): 55 s (72 k-points, 2 steps) and 73 s (16 k-points, 14 steps) on 16 vCPUs (Intel Xeon).", "r²SCAN+rVV10 single point with band energies, 2 runs (76 atoms, 16 k-points): 29 s (bands at 16 k-points) and 60 s (bands at 69 k-points) on 16 vCPUs (Intel Xeon).", "Together these used 66 vCPU-minutes."]}}